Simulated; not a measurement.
{"formula": "Pb3O4", "space_group": "P4_2/mbc", "property": "relaxed structure and ground state", "method": {"name": "revPBE", "program": "dft", "in_general": "The crystal is relaxed with density functional theory in a plane-wave PAW code, using revPBE, a GGA functional, with spin. DFT starts from a learned potential's guess (PET-MAD or PET-OMat) where that lies near the starting structure, and from the starting structure too where the guess goes far. A few collinear magnetic orders are tried wherever a moment survives, and the relaxation keeps the starting symmetry unless such an order lowers it. All this is at 0 K, for perfectly ordered crystals, without zero-point energy, spin–orbit coupling, a Hubbard U or long-range dispersion forces.", "caveats": ["Spin–orbit coupling, which is left out, may narrow or close this gap. In our tests on 186 insulators with lead, pooled over methods from PBE and r²SCAN to hybrids and G₀W₀, it took 0.3 eV off the gap in the median, and up to 1.4."]}, "values": {"volume_Å3_per_atom": 20.56, "density_g_per_cm3": 7.91, "formation_energy_eV_per_atom": -0.914, "band_gap_eV": 1.14, "least_direct_gap_eV": 1.19, "magnetic_order": "none"}, "structure": {"cell": {"a": 9.182, "c": 6.829}, "sites": [["Pb", "4d", 0, 0.5, 0.25], ["Pb", "8h", 0.1485, 0.1703, 0], ["O", "8g", 0.3304, 0.8304, 0.25], ["O", "8h", 0.0943, 0.6313, 0]], "relaxed_in": "revPBE", "starting_structure": "a measured one from the Crystallography Open Database", "before_relaxation": {"space_group": "P4_2/mbc", "cell": {"a": 8.811, "c": 6.563}, "sites": [["Pb", "4d", 0, 0.5, 0.25], ["Pb", "8h", 0.14, 0.163, 0], ["O", "8g", 0.329, 0.829, 0.25], ["O", "8h", 0.096, 0.637, 0]]}}, "measured": ["Measured at 293 K: a = 8.811 Å and c = 6.563 Å (Gavarri and Weigel, Journal of Solid State Chemistry, 1975; COD 9012124). The relaxed volume is 13.0% larger. In the measured cell, the relaxed fractional coordinates put every atom within 0.10 Å of its measured place."], "notes_on_the_results": {"notes": ["Relaxed Pb₃O₄: space group P4_2/mbc, 28 atoms in the primitive cell, 20.56 Å³ per atom, 7.91 g/cm³", "Neighbours: Pb1 has 6 O (2 at 2.20 and 4 at 2.26 Å) [PbO₆ octahedron, angles 82 to 99°]. Pb2 has 4 O (2 at 2.26, 1 at 2.39 and 1 at 2.88 Å) [PbO₃ trigonal pyramid]. O1 has 3 Pb (1 at 2.20 and 2 at 2.26 Å). O2 has 4 Pb (2 at 2.26, 1 at 2.39 and 1 at 2.88 Å). The shortest Pb–Pb distance is 3.41 Å.", "Formation energy: −0.914 eV per atom, from fcc Pb (space group Fm-3m) and O₂ molecules.", "Magnetism: no moments survive from a start with parallel spins.", "Band gap (revPBE): 1.14 eV, indirect, from M to Γ. The least direct gap is 1.19 eV, at Γ. Spin–orbit coupling, which is left out, may narrow or close this gap. In our tests on 186 insulators with lead, pooled over methods from PBE and r²SCAN to hybrids and G₀W₀, it took 0.3 eV off the gap in the median, and up to 1.4."]}, "run_times": {"this_calculation": ["revPBE single point, 2 runs (28 atoms): 19 s (16 k-points, spin-polarised) and 25 s (72 k-points) on 4 vCPUs (AMD EPYC).", "revPBE relaxation (28 atoms, 16 k-points, 7 steps): 24 s on 4 vCPUs (AMD EPYC).", "revPBE single point with band energies (28 atoms, 16 k-points, bands at 28 k-points): 7 s on 16 vCPUs (AMD EPYC).", "revPBE single point with band energies (28 atoms, 16 k-points, bands at 6 k-points): 24 s on 4 vCPUs (Intel Xeon).", "Together these used 8.0 vCPU-minutes."]}}